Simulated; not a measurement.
{"step": "O–H → H on another O, sought towards the channel's middle, in a cell of charge +1", "site": "one of the stack's own O atoms", "place": "2.2 Å into the amorphous InGaZnO₄ from interface 2, amorphous InGaZnO₄ over amorphous SiO₂", "stack": "amorphous SiO₂ on amorphous InGaZnO₄", "series": ["a proton's hop in amorphous InGaZnO₄, towards the channel's middle, in a stack of amorphous SiO₂ on amorphous InGaZnO₄, by its depth at interface 2, amorphous InGaZnO₄ over amorphous SiO₂"], "model": "The clean cell has 245 atoms and is 11.0 × 11.0 Å in the plane. It repeats 14 Å of amorphous InGaZnO₄ and 12 Å of amorphous SiO₂, with no vacuum. The periodic stack has 14 Å of amorphous InGaZnO₄ and 12 Å of amorphous SiO₂, with two abrupt interfaces and no hydrogen. Both glasses were melted and quenched together, with walls to keep their cations from mixing, on the learned potential NEP89, and then annealed on the learned potential PET-MAD, while a restraint kept the layers from polarising along the normal. This one was chosen from 8 that r²SCAN relaxed, by their energies, gaps, built-in fields and odd coordinations. r²SCAN aged it by keeping whichever of 644 local disturbances lowered it, and relaxed its atoms and its period at a fixed area. The disorder of so small a cell leaves a built-in field of about 0.6 V/nm in the amorphous SiO₂, in r²SCAN. It is one model of many possible local structures.", "method": "Plane-wave PAW DFT in our DFT code, with waves that fade out about a cutoff of 510 eV and end at 561, the one k-point (¼, ¼, ¼) and 0.01 eV of Gaussian smearing. A model of springs sketched routes for this step, with its possible partners and the sides from which they meet. A learned potential followed those, and proposed 4 routes. The meta-GGA r²SCAN took a single point at each one's top, and relaxed the ends of the lowest 3, with all atoms free in a fixed lattice. It ran a climbing-image nudged elastic band of five inner images on 2 of them, and the one with about the lowest top is given, with a preference for the named bonds and for low ends. The screened hybrid HSE06 then relaxed that route's ends and band again. The values in the double range-separated hybrid HISS are single points on HSE06's structures. A charge's periodic images are removed by this study's own solution of Komsa and Pasquarello's model for layered dielectrics. A band edge is the bulk's in the same functional, lined up by the potential in its layer. Every functional's start, top and end were solved with a search for lower electronic states. This is one step at one site of one model, and another mechanism can be lower. The energies have no vibrations, tunnelling or temperature.", "known_errors": "Against 10 measured activation energies of H₂'s reaction with dangling bonds and of the H's loss, with zero-point terms, HSE06 was 0.35 eV off on average (16% of their size). That missed our marks, but beat predicting no change between like cases. The others' mean misses were: HISS 0.36 eV (17%), r²SCAN 0.39 eV (18%). At the Si and Ge of a channel, its barriers counted from H₂ in the gas were on average 0.33 eV too low (21%), and its energies to free an H atom 0.48 eV too high (18%). Some of the measured barriers count from H₂ dissolved in the oxide, which could move that first error by 0.1 eV (6%) either way. Those are all in Si, SiGe, SiC or SiO₂, and no other material's, passivant's or step's energy was checked. In 162 cases drawn at random, a wider search from another seed found a top over 0.1 eV lower in r²SCAN for 11, by up to 1.05 eV (65% of its barrier). In 124 cases, VASP's r²SCAN barrier on the same structures differed by 0.01 eV on average (0.9%).", "notes": ["In r²SCAN another route's end, with the products placed otherwise, lies 0.25 eV under this one's, so the barrier from there is that much higher."], "conventions": "The reaction energy is the end's less the start's. Each is this route's own local minimum, with the reactants or the products side by side, and their lowest form can lie well under it. Atoms keep their numbers in the clean stack, but for added ones and the site's own H, which follow those, and z runs across the layers. Each near atom is given in one periodic image, so a bond may cross the cell's edge. An IAO charge is an atom's charge in our DFT code's intrinsic atomic orbitals. This thin cell's gap is wider than the bulk's, so it can hold a carrier on atoms that it would leave in a thick layer.", "bonds_in_HSE06": {"broken": ["Ga7–O68", "Zn60–O88", "O134–H246"], "formed": ["O88–H246"]}, "barrier_eV": {"HSE06": 0.69, "HISS": 0.75, "r²SCAN": 0.65}, "reverse_barrier_eV": {"HSE06": 0.49, "HISS": 0.58, "r²SCAN": 0.45}, "reaction_energy_eV": {"HSE06": 0.2, "HISS": 0.17, "r²SCAN": 0.2}, "agreement_of_the_functionals": {"spread_of_the_barrier": "0.10 eV, or 14% of HSE06's barrier", "all_give_the_reaction_energy_one_sign": true}, "paths": {"HSE06": {"distance_along_it_angstrom": [0.0, 0.62, 1.24, 1.89, 2.29, 2.71, 3.08], "uncorrected_energy_eV": [0.0, 0.06, 0.34, 0.72, 0.37, 0.24, 0.22], "lengths_angstrom": {"Ga7–O68": [2.3, 2.39, 2.48, 2.56, 2.59, 2.62, 2.64], "Zn60–O88": [2.06, 2.08, 2.47, 2.96, 2.96, 2.78, 2.66], "O88–H246": [2.99, 2.68, 2.07, 1.3, 1.01, 0.98, 0.97], "O134–H246": [0.99, 0.98, 0.98, 1.19, 1.65, 1.96, 2.14]}}, "r²SCAN": {"distance_along_it_angstrom": [0.0, 0.63, 1.21, 1.84, 2.2, 2.58, 3.0], "uncorrected_energy_eV": [0.0, 0.07, 0.33, 0.68, 0.38, 0.25, 0.23], "lengths_angstrom": {"Ga7–O68": [2.23, 2.33, 2.45, 2.54, 2.57, 2.59, 2.62], "Zn60–O88": [2.07, 2.11, 2.47, 2.93, 2.94, 2.79, 2.66], "O88–H246": [2.99, 2.64, 2.07, 1.32, 1.02, 0.99, 0.98], "O134–H246": [0.99, 0.98, 0.99, 1.2, 1.63, 1.9, 2.12]}}}, "hydrogen's_vibrations_in_r²SCAN": {"moving_atoms_with_all_others_held": ["H246"], "harmonic_modes_per_cm": {"start": [857, 1045, 3176], "top": ["1023i", 1383, 1427], "end": [759, 956, 3368]}, "zero_point_energy_to_add_eV": {"barrier": {"H": -0.141, "D": -0.099}, "reverse_barrier": {"H": -0.141, "D": -0.1}, "reaction_energy": {"H": 0.0, "D": 0.0}}}, "rates": {"about": "Estimates as (kT/h) exp(−barrier/kT), with any zero-point term above, and with no entropy or tunnelling. They are for atoms that already lie as at that end, so the supply of a reactant isn't in them. A barrier under 0.15 eV has none, nor has a path with no top between its ends, or an end that is held or that lies over a dip. The isotope ratio is from the harmonic partition functions of the modes above. An error of 0.1 eV is a factor of 18 at 125 °C, and of 6 at 400 °C.", "forward at 125 °C": {"log10_per_second": {"HSE06": 6.0, "HISS": 5.2, "r²SCAN": 6.5}, "spread_in_decades": 1.3, "rate_over_that_with_D_for_every_moving_H": 3.6}, "forward at 400 °C": {"log10_per_second": {"HSE06": 9.0, "HISS": 8.6, "r²SCAN": 9.3}, "spread_in_decades": 0.7, "rate_over_that_with_D_for_every_moving_H": 2.3}, "reverse at 125 °C": {"log10_per_second": {"HSE06": 8.5, "HISS": 7.4, "r²SCAN": 9.0}, "spread_in_decades": 1.6, "rate_over_that_with_D_for_every_moving_H": 3.7}, "reverse at 400 °C": {"log10_per_second": {"HSE06": 10.5, "HISS": 9.9, "r²SCAN": 10.8}, "spread_in_decades": 0.9, "rate_over_that_with_D_for_every_moving_H": 2.4}}, "electrons_in_HSE06": {"gap of amorphous InGaZnO₄, eV": 2.62, "start": {"iao_charges": {"H246": 0.39, "O88": -0.96, "O134": -0.92}}, "top": {"iao_charges": {"H246": 0.36, "O88": -0.84, "O134": -0.97}}, "end": {"iao_charges": {"H246": 0.39, "O88": -0.79, "O134": -1.11}}}, "ends_in_HSE06": {"start": [{"atom": "H246", "bonds_angstrom": {"O134": 0.985}}, {"atom": "O88", "bonds_angstrom": {"Ga3": 1.84, "Zn60": 2.059, "In40": 2.143}, "bond_angles_degrees": [89.2, 112.3, 117.1]}, {"atom": "O134", "bonds_angstrom": {"H246": 0.985, "Ga15": 1.936, "Zn44": 2.058, "Zn43": 2.132}, "bond_angles_degrees": [102.4, 103.1, 106.5, 108.9, 116.6, 120.1]}], "end": [{"atom": "H246", "bonds_angstrom": {"O88": 0.975}}, {"atom": "O88", "bonds_angstrom": {"H246": 0.975, "Ga3": 1.932, "In40": 2.336}, "bond_angles_degrees": [101.9, 111.1, 111.3]}, {"atom": "O134", "bonds_angstrom": {"Ga15": 1.832, "Zn44": 1.916, "Zn43": 1.957}, "bond_angles_degrees": [104.7, 112.1, 117.1]}]}, "near_atoms_in_HSE06_angstrom": {"start": {"H246": [0.68, -0.06, -0.85], "O134": [0.91, -0.97, -0.55], "O88": [-1.07, 1.25, 1.19], "Zn44": [-0.32, -1.81, 0.87], "Ga15": [2.67, -0.71, 0.23], "Ga3": [-2.57, 0.19, 1.09], "In40": [0.27, 0.63, 2.74], "O75": [1.29, 1.53, -1.61], "O133": [-2.16, -1.49, 0.46], "O227": [2.23, 0.17, 1.81], "Zn43": [0.66, -2.25, -2.23], "O228": [-1.21, 0.22, -2.68], "O89": [-0.81, -1.18, 2.85], "In23": [0.47, 3.22, -0.82], "In39": [-2.74, 1.48, -1.8], "In21": [0.56, 0.99, -3.47], "O117": [-3.8, 1.08, -0.03], "O68": [0.46, 2.64, 3.1], "O138": [1.03, -1.11, -3.68], "O218": [3.18, -2.4, 0.46], "Zn60": [-1.27, 3.07, 2.14], "O102": [-3.35, 0.25, 2.76], "O98": [0.04, 4.23, 0.93], "Ga7": [1.93, 2.3, 4.82]}, "top, those over 0.1 Å from the start": {"H246": [0.0, 0.0, 0.0], "O134": [0.71, -0.89, -0.36], "O88": [-0.78, 0.74, 0.73], "Zn44": [-0.35, -1.98, 0.92], "Ga15": [2.53, -0.71, 0.19], "Ga3": [-2.51, 0.05, 1.0], "In40": [0.33, 0.57, 2.64], "O75": [1.35, 1.73, -1.73], "O133": [-2.2, -1.68, 0.49], "Zn43": [0.57, -2.09, -2.05], "In23": [0.44, 3.31, -0.89], "O68": [0.37, 2.57, 2.91], "O218": [3.07, -2.41, 0.42], "Zn60": [-1.27, 3.24, 2.24], "O102": [-3.23, 0.29, 2.69]}, "end, those over 0.1 Å from the start": {"H246": [-0.48, 0.57, 0.14], "O134": [0.82, -1.03, -0.45], "O88": [-1.03, 0.94, 0.85], "Ga15": [2.52, -0.74, 0.18], "Ga3": [-2.71, 0.0, 0.99], "O75": [1.3, 1.77, -1.69], "O133": [-2.17, -1.65, 0.47], "Zn43": [0.65, -2.11, -2.07], "In23": [0.39, 3.41, -0.95], "O68": [0.34, 2.56, 2.88], "O218": [3.24, -2.37, 0.55], "Zn60": [-1.28, 3.23, 2.18], "Ga7": [2.01, 2.27, 4.91]}}, "other_routes_in_r²SCAN": ["Its top lies 0.24 eV over the given one's."], "run_times": ["r²SCAN relaxation in our DFT code (245 atoms): 102 s on 16 vCPUs (AMD EPYC).", "r²SCAN single point with a search for lower states in our DFT code, 4 runs (245 to 246 atoms): 123 to 145 s each on 16 vCPUs (AMD EPYC).", "sketches of the reaction's routes from a model of springs: 3 s on 2 vCPUs (AMD EPYC).", "searches for saddles and their ends with a learned potential, and not DFT (246 atoms): 16 s on one shared H100.", "r²SCAN single point in our DFT code, 4 runs (246 atoms): 32 to 48 s each on 16 vCPUs (AMD EPYC).", "r²SCAN relaxation of a reaction's end in our DFT code, 6 runs (246 atoms): 69 to 116 s each on 16 vCPUs (AMD EPYC).", "r²SCAN elastic band in our DFT code, 2 runs (246 atoms): 485 to 634 s each on 16 vCPUs (AMD EPYC).", "HSE06 relaxation in our DFT code (245 atoms): 22 s on one H200.", "HSE06 single point with a search for lower states in our DFT code, 3 runs (245 to 246 atoms): 35 to 39 s each on one H200.", "HSE06 relaxation of a reaction's end in our DFT code, 2 runs (246 atoms): 13 to 15 s each on one H200.", "HSE06 elastic band in our DFT code (246 atoms): 79 s on one H200.", "HSE06 single point with a search for lower states in our DFT code (246 atoms): 37 s on one H100.", "HISS single point with a search for lower states in our DFT code, 3 runs (245 to 246 atoms): 55 to 69 s each on one H200.", "HISS single point with a search for lower states in our DFT code (246 atoms): 58 s on one H100.", "r²SCAN displacements of hydrogen in our DFT code, 3 runs (246 atoms): 131 to 170 s each on 16 vCPUs (AMD EPYC)."]}